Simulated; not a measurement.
{"formula": "Pd2Zn5", "space_group": "P4/mbm", "property": "electric field gradients and quadrupole couplings", "method": {"name": "r²SCAN", "program": "our DFT code", "known_error": "In our tests on 74 crystals, 83 quadrupole couplings of various elements lay typically 10% from the measured ones, and within 25% four times in five, though small ones can be far off."}, "notes": ["The gradients are for atoms at rest. Vzz is the tensor's principal value of largest size. A coupling is the size of eQVzz/h, for the isotope's tabulated quadrupole moment Q (Stone, IAEA, INDC(NDS)-0833, 2021). A site's number counts its element's sites in the structure's order.", "The gradient at Pd is what is left of large parts that cancel. In our repeats of gradients over 0.3 × 10²¹ V/m² that passed our other checks, our DFT code's and VASP's sizes differed by over a quarter at 3 of 36 sites of Pd and 12 of 55 of Pt."], "caution": "Some of these results are doubtful; see the notes after them.", "structure": {"cell": {"a": 8.741, "c": 2.733}, "sites": [["Pd", "4g", 0.1827, 0.6827, 0], ["Zn", "2c", 0, 0.5, 0.5], ["Zn", "8j", 0.0582, 0.2054, 0.5]], "relaxed_in": "r²SCAN", "starting_structure": "a guess, made by putting other elements into another crystal's structure, and relaxing or resizing it with learned potentials"}, "values": {"sites": {"Pd": {"Vzz_1e21_V_per_m2": -4.24, "asymmetry": 0.15, "isotope": "105Pd", "quadrupole_coupling_size_MHz": 67.7, "highest_NQR_line_MHz": 20.2}, "Zn1": {"Vzz_1e21_V_per_m2": -7.63, "asymmetry": 0.75, "Vzz_axis": "at right angles to c", "isotope": "67Zn", "quadrupole_coupling_size_MHz": 22.5, "highest_NQR_line_MHz": 6.2}, "Zn2": {"Vzz_1e21_V_per_m2": -6.85, "asymmetry": 0.55, "Vzz_axis": "at right angles to c", "isotope": "67Zn", "quadrupole_coupling_size_MHz": 20.2, "highest_NQR_line_MHz": 5.76}}}, "ground_state": {"method": "r²SCAN", "program": "our DFT code", "energy_above_hull_meV_per_atom": 82, "magnetic_order": "none"}, "notes_on_the_results": {"notes": ["At Pd, a coarser mesh of k-points may change the gradient by up to a quarter, or by 0.04 × 10²¹ V/m² where it is small.", "The remaining notes are on the crystal's structure and ground state.", "Another structure of this formula, one from Alexandria in space group C2/c, lies 48 meV per atom below the crystal."]}, "run_times": {"this_property": ["Our DFT code, r²SCAN single point with electric field gradients (14 atoms, 936 k-points): 21 s on 16 vCPUs (Intel Xeon).", "Our DFT code, r²SCAN single point with electric field gradients (14 atoms, 450 k-points): 28 s on 4 vCPUs (Intel Xeon).", "Together these used 7.5 vCPU-minutes."]}}